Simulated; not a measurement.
{"formula": "La2In", "space_group": "P-6m2", "property": "relaxed structure and formation energy", "method": {"name": "r²SCAN", "program": "dft", "known_error": "On alloys and other crystals with few anions or none in our tests, it missed measured formation enthalpies by 0.05 eV per atom and volumes by 1.5% on average."}, "notes": ["A learned potential took the relaxation's first steps, and DFT finished it. No distortion of lower symmetry was looked for, except any that an order of spins or orbitals brings, so the crystal may be unstable against one.", "The hull is built from a list of measured and predicted phases of these elements, in the same method. Most of those were relaxed by a learned potential and then loosely by DFT, which in a few left the potential's cell as it was.", "The states at the Fermi level are averaged over about 0.1 eV.", "A label such as La1 counts that element's sites, in the structure's order.", "The formation energy is relative to double hcp La and tetragonal In."], "caution": "Some of these results are doubtful; see the notes after them.", "structure": {"cell": {"a": 5.703, "c": 7.085}, "sites": [["La", "1a", 0, 0, 0], ["La", "1d", "1/3", "2/3", 0.5], ["La", "2i", "2/3", "1/3", 0.228], ["In", "1b", 0, 0, 0.5], ["In", "1c", "1/3", "2/3", 0]], "relaxed_in": "r²SCAN", "before_relaxation": {"source": "a calculated one from the Materials Project", "space_group": "P6_3/mmc", "cell": {"a": 5.654, "c": 7.157}, "sites": [["La", "2a", 0, 0, 0], ["La", "2c", "1/3", "2/3", 0.25], ["In", "2d", "1/3", "2/3", 0.75]]}}, "values": {"formation_energy_eV_per_atom": -0.489, "energy_above_hull_meV_per_atom": 7, "cohesive_energy_eV_per_atom": 3.91, "band_gap_eV": 0.0, "states_at_fermi_level_per_eV_per_atom": 0.75, "unenhanced_sommerfeld_coefficient_mJ_per_K2_per_mol_of_atoms": 1.77, "density_g_per_cm3": 6.53, "volume_Å3_per_atom": 33.26, "magnetic_order": "antiferromagnetic", "kind_of_order_is_decided_in_this_method": true, "net_moment_μB_per_formula_unit": 0.0, "dimensions_of_bonding": 3, "is_polar": false, "nearest_neighbours_Å": {"La–La": 3.23, "La–In": 3.29}, "neighbours": {"La1": "5 In (3 at 3.29 and 2 at 3.54 Å) and 6 La at 3.67 Å", "La2": "5 In (3 at 3.29 and 2 at 3.54 Å) and 6 La at 3.82 Å", "La3": "8 La (1 at 3.23 and 7 at 3.67 to 3.85 Å) and 6 In (3 at 3.67 and 3 at 3.82 Å)", "In1": "11 La (3 at 3.29, 2 at 3.54 and 6 at 3.82 Å)", "In2": "11 La (3 at 3.29, 2 at 3.54 and 6 at 3.67 Å)"}, "lowest_mixture_of_other_formulas": [{"formula": "La5In3", "space_group": "I4/mcm", "share_of_atoms": 0.667, "formation_energy_eV_per_atom": -0.547, "structure_is_by_analogy": true}, {"formula": "La3In", "space_group": "P6_3/mmc", "share_of_atoms": 0.333, "formation_energy_eV_per_atom": -0.392, "structure_is_by_analogy": true}], "energy_above_that_mixture_meV_per_atom": 7}, "notes_on_the_results": {"notes": ["The crystal's relaxation began in space group P6_3/mmc with 6 atoms in the primitive cell, and didn't keep that symmetry.", "The La₃In in the mixture lies 6 meV per atom below a measured form, which is in space group Pm-3m (COD 1538828).", "Another structure of this formula, one built by analogy with a form of La₂Os, in space group Pnma, lies 2 meV per atom below the crystal, which counts as a tie, and has nearly the same volume.", "Another structure of this formula, one from the Materials Project in space group P6_3/mmc, lies 4 meV per atom above the crystal, which counts as a tie, and has nearly the same volume.", "Only some starts reach its moments, and DFT often gives such a metal moments that the real one lacks, so this one's may not be real."]}, "run_times": {"relaxation_and_ground_state": ["r²SCAN single point, 14 runs: from 3 s (6 atoms, 294 k-points, light settings) to 82 s (6 atoms, 648 k-points, spin-polarised) on 4 vCPUs (AMD EPYC), summing to 4.9 min.", "r²SCAN single point, 7 runs (12 atoms, spin-polarised): from 22 s (144 k-points, light settings) to 1.8 min (324 k-points) on 16 vCPUs, summing to 6.0 min.", "r²SCAN relaxation (6 atoms, 294 k-points, 5 steps): 18 s on 4 vCPUs (AMD EPYC).", "r²SCAN relaxation, 3 runs (spin-polarised): from 24 s (12 atoms, 147 k-points, 2 steps) to 94 s (12 atoms, 147 k-points, 8 steps) on 16 vCPUs (AMD EPYC), summing to 2.4 min.", "r²SCAN single point with band energies (12 atoms, 324 k-points, bands at 71 k-points, spin-polarised): 59 s on 16 vCPUs (AMD EPYC).", "Together these used 2.8 vCPU-hours."]}}